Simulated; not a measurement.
{"formula": "NiCr3(SO4)6", "space_group": "R3", "property": "surface energy and work function", "of": {"face": "(0 0 0 1)", "terminations": ["Cr, with 3 O at 0.42 Å beneath it as cut", "Ni, with 3 O at 0.38 Å beneath it as cut"]}, "method": {"name": "r²SCAN on a slab", "program": "dft", "known_error": "In our r²SCAN tests on four faces of Fe and Ni, work functions were 0.25 to 1.0 eV too low, and Fe's mean surface energy matched measurement; other magnets' are untested."}, "notes": ["The slab was started in the crystal's magnetic order, and no other was tried at the face.", "The surface stress is rough: in our test on one face of a metal, it went from 0.8 to 1.9 N/m with the mesh and the thickness.", "The moments are sizes, for each element's outermost atoms, however deep those lie. Each is within a sphere whose radius is about 0.4 of its atom's shortest bond, so a change in that bond at the face changes the value by that alone.", "The cut breaks 5.2 Cr–O (1.93 Å) and 5.2 Ni–O (2.01 Å) bonds per nm², for the two new faces together.", "The slab's two sides differ, so its energy and stress are their means, and any pair of numbers is in the order of the terminations.", "In r²SCAN+U (U = 2.4 eV on Ni and 1 eV on Cr) the crystal has a gap of 0.08 eV. Here it's relaxed and cut without the U, which our slabs keep only for closed shells, or for magnets with a clear gap. The slab's d or f electrons may still have settled in other orbitals than the crystal's, which isn't checked directly.", "The slab's atoms weren't shaken in DFT, so any distortion that orders the orbitals at the face may have been missed. In our tests with a U on six faces whose ions have a choice of orbitals, shaking lowered two surface energies, by 12 and 23%.", "The slab is bare and stoichiometric. A learned potential (PET-OMat) chose its cut and starting positions, from which r²SCAN relaxed it, with its middle held. A reconstruction may have been missed, and no other thickness was tried.", "The remaining notes are on the crystal's structure and ground state.", "Without a U, r²SCAN can turn an insulating oxide or halide with moments into a metal.", "r²SCAN can give a metal moments that are too large, or that the real one lacks, and can choose the wrong order."], "caution": "Some of these results are doubtful; see the notes after them.", "values": {"mean_surface_energy_J_per_m2": 0.95, "work_function_eV": [7.36, 8.57], "mean_tensile_surface_stress_averaged_over_directions_N_per_m": -0.4, "outer_atoms_move_out_from_slab_middle_A": [{"Cr": -0.73}, {"Ni": -1.35}], "moment_within_spheres_of_topmost_atoms_μB": [{"Cr": 2.28, "Ni": 1.79}, {"Cr": 2.06, "Ni": 1.61}], "their_moment_within_spheres_in_the_crystal_μB": [{"Cr": 2.19, "Ni": 1.79}, {"Cr": 2.34, "Ni": 1.79}]}, "structure": {"cell": {"a": 8.129, "c": 22.02}, "sites": [["Ni", "3a", 0, 0, -0.0003], ["Cr", "3a", 0, 0, 0.2063], ["Cr", "3a", 0, 0, 0.4936], ["Cr", "3a", 0, 0, 0.6994], ["S", "9b", 0.002, 0.7116, 0.0991], ["S", "9b", 0.0491, 0.3776, 0.2673], ["O", "9b", -0.0097, 0.1924, 0.5424], ["O", "9b", 0.0427, 0.8312, 0.4415], ["O", "9b", 0.0856, 0.8592, 0.7497], ["O", "9b", 0.0874, 0.8557, 0.0518], ["O", "9b", 0.1408, 0.6828, 0.824], ["O", "9b", 0.1626, 0.4647, 0.9287], ["O", "9b", 0.1886, 0.4307, 0.6142], ["O", "9b", 0.197, 0.443, 0.3159]], "relaxed_in": "r²SCAN", "starting_structure": "a calculated one from the Materials Project", "slab": {"atoms": 68, "thickness_A": 14.7, "surface_cell": {"a": 8.13, "b": 8.13, "gamma": 120.0}}}, "ground_state": {"method": "r²SCAN", "program": "dft", "energy_above_hull_meV_per_atom": 10, "magnetic_order": "ferrimagnetic"}, "notes_on_the_results": {"notes": ["Relaxing moves Ni atoms by up to 1.4 Å, so the values are of a face that has rearranged, and may no longer end as it was cut.", "The remaining notes are on the crystal's structure and ground state.", "The ground state's Fermi level lies less than 0.1 eV below a gap of about 2.6 eV, with 1 hole between them for every 34 atoms. A functional without exact exchange, or a high symmetry, can spread out a carrier that the real crystal traps."]}, "run_times": {"this_property": ["The learned potential PET-OMat, first guess at the structure, which DFT may not use (34 atoms): 15 s on 4 vCPUs (AMD EPYC).", "The learned potential PET-OMat, screening and relaxations of candidate slabs, 4 runs: from 2.5 min (at most 96 atoms, 1 face) to 10 min (at most 198 atoms, 10 faces) on 16 vCPUs (Intel Xeon), summing to 20 min.", "r²SCAN relaxation in a fixed cell, 4 runs (68 atoms, 25 k-points, spin-polarised, cell with vacuum): from 2.7 min (10 steps) to 20 min (13 steps) on 16 vCPUs, summing to 32 min.", "r²SCAN single point, 7 runs (spin-polarised): from 4.3 min to 9.5 min (both of those: 68 atoms, 49 k-points, cell with vacuum) on 16 vCPUs, summing to 48 min.", "r²SCAN single point with band energies (68 atoms, 49 k-points, bands at 20 k-points, spin-polarised, cell with vacuum): 7.1 min on 16 vCPUs (Intel Xeon).", "Together these used 28 vCPU-hours.", "These runs were for 4 cuts of its faces together."]}}